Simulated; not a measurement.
{"formula": "ZrNiZn2", "space_group": "Pmmn", "property": "Bader charges", "method": {"name": "r²SCAN, with Bader's analysis of the density", "program": "our DFT code", "known_error": "In our tests on over 100 crystals, our DFT code's and VASP's mean charges of an element differed by 0.01 e in the median, and by about 0.3 e at most, in perchlorates, where our DFT code's match a calculation with all the electrons."}, "notes": ["A Bader charge is not an oxidation state: in a salt it's usually smaller, and in an alloy it also counts how the atoms share the space.", "Our own script averages the atoms' charges, and gives any maximum of the density on a bond between two like atoms of a non-metal or metalloid to those atoms.", "Electrons between the atoms, as in an electride, count as an atom's unless the density has a maximum there."], "values": {"mean_charges_e": {"Zr": 1.55, "Ni": -1.06, "Zn": -0.24}, "mean_basin_volumes_Å3": {"Zr": 14.7, "Ni": 16.5, "Zn": 14.8}}, "structure": {"origin_choice": 2, "cell": {"a": 4.061, "b": 5.322, "c": 5.621}, "sites": [["Zr", "2a", 0.25, 0.25, 0.0767], ["Ni", "2b", 0.25, 0.75, 0.2351], ["Zn", "4e", 0.25, 0.4998, 0.6266]], "relaxed_in": "r²SCAN", "starting_structure": "a calculated one from the Alexandria database"}, "ground_state": {"method": "r²SCAN", "program": "our DFT code", "energy_above_hull_meV_per_atom": 36, "magnetic_order": "none"}, "notes_on_the_results": {"notes": ["The remaining notes are on the crystal's structure and ground state.", "Another structure of this formula, one from Alexandria in space group Cmcm, lies 13 meV per atom below the crystal."]}, "run_times": {"this_property": ["Our DFT code, r²SCAN single point with Bader charges (8 atoms, 756 k-points): 37 s on 4 vCPUs (Intel Xeon)."]}}